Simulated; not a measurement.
{"formula": "Ag7S2F2", "space_group": "C2/m", "property": "optical response and colour of a metal", "method": {"name": "r²SCAN", "program": "dft", "known_error": "In our tests on 21 metals, its reflectance near 633 nm missed the measured one by 4 percentage points in the median, but by 19 to 28 in copper, TiN and AuAl₂, and in an earlier test by 38 in VN."}, "notes": ["The spectrum is that of independent particles, without local fields or spin–orbit coupling. The free electrons' damping isn't calculated, but taken as 0.1 eV. The transitions between bands are smeared by 0.1 eV, and their lifetimes, which would smooth peaks and dips, are left out.", "A reflectance is a flat surface's at normal incidence, and the colour is that of its mirror reflection in daylight. They and ε are means over polarisations. The film is free-standing and has that mean ε, and the sunlight is AM1.5G. The sphere is far smaller than the wavelength, and a value for a range is a mean over photon energy. The dip is the lowest clear local minimum from 390 to 750 nm, and its place is only rough.", "r²SCAN puts the filled d bands of Ag too high, so any transitions from them begin too low, in a true metal by some tenths of an eV.", "The lowest plasmon is taken as the first energy at which ε₁ rises through zero with an ε₂ under 2, or under 5 if that zero is sharp."], "values": {"unscreened_plasma_energy_of_free_electrons_eV": 2.26, "least_unscreened_plasma_energy_over_polarisations_eV": 1.06, "polarisation_of_plasmon_and_onset": "in the direction in which the crystal conducts best", "lowest_plasmon_eV": null, "interband_onset_eV": 0.88, "reflectance_percent": {"450 nm": 30, "550 nm": 28, "633 nm": 23, "650 nm": 23}, "permittivity_at_633_nm": {"ε1": 7.1, "ε2": 3.3}, "dip_in_reflectance": {"wavelength_nm": 670, "reflectance_percent": 23}, "interband_ε2": {"0.5 eV": 0.09, "0.75 eV": 0.32, "1 eV": 2.1, "1.25 eV": 3.6, "1.5 eV": 5.0, "2 eV": 3.2, "3 eV": 5.9, "5 eV": 6.2}, "colour_CIELAB": {"L*": 59, "a*": -5, "b*": -3, "C*": 6}, "sunlight_absorbed_by_an_opaque_piece_percent": 71, "daylight_through_a_10_nm_film_percent": 57, "width_of_hyperbolic_range_eV": 0.65, "absorption_of_a_small_sphere_in_water_um2_per_um3": {"400 to 700 nm": 10, "700 to 1350 nm": 8.0}, "mean_interband_ε2_from_800_to_2500_nm": 2.3}, "structure": {"cell": {"a": 10.017, "b": 7.877, "c": 5.459, "beta": 117.03}, "sites": [["Ag", "2a", 0, 0, 0], ["Ag", "4i", 0.4768, 0, 0.2243], ["Ag", "8j", 0.2446, 0.3243, 0.2371], ["S", "4i", 0.2549, 0, 0.3307], ["F", "4h", 0, 0.2091, 0.5]], "relaxed_in": "r²SCAN", "starting_structure": "a calculated one from the Alexandria database"}, "ground_state": {"method": "r²SCAN", "program": "dft", "energy_above_hull_meV_per_atom": 79, "magnetic_order": "none"}, "notes_on_the_results": {"notes": ["The free electrons' plasma energy is 2.26 eV (3.6 along c, 1.2 perpendicular to the bc plane and 1.1 along b). The plasmon is given for light polarised in the direction in which the crystal conducts best. That polarisation's ε₁ first rises through zero at 1.20 eV, but with an ε₂ of 3.3 that is too damped to count as a plasmon. With such a loss a zero counts only if its width is under a fifth of its energy, and this one's width is 0.67 eV. That polarisation has no plasmon up to 23 eV.", "Up to 8 eV, the mean ε₂ of the transitions between bands has local peaks of 5.1 at 1.5 eV, 6.4 at 3.5 eV and 6.6 at 5.2 eV. For light polarised in the direction in which the crystal conducts best, the ε₂ of the transitions between bands first reaches 1 at 0.88 eV.", "At 633 nm, depending on the polarisation, the reflectance runs from 19 to 27%, a contrast of 8 points.", "Between 0.5 and 5 eV, a small sphere of it in water absorbs with its most prominent peak at 0.99 eV, where its cross-section for each volume is 14 μm² per μm³ and ε is −3.5 + 2.6i for the polarisation that absorbs most. By 5 eV that cross-section has risen further, to 36. The sphere's plasmon needs ε₁ near −3.5 and a small ε₂.", "From 0.38 eV to 1.03 eV the crystal is hyperbolic: ε₁ is negative for one polarisation and positive for another, and in both larger in size than ε₂. The loss matters least at 0.65 eV, where ε is −21 + 4.7i along c and 9.3 + 0.58i perpendicular to the bc plane. Its lower end is set by the positive ε₁, and just beyond it ε is 2.1 + 2.5i perpendicular to the bc plane. Its upper end is set by the negative ε₁, and just beyond it ε is −2.5 + 2.7i along c."]}, "run_times": {"this_property": ["r²SCAN single point with independent-particle optics (11 atoms, 320 k-points, 80-point k-mesh for the optics, 137 bands, k·p interpolation between the k-points): 18 s on 16 vCPUs (AMD EPYC)."]}}